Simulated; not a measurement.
{"formula": "CdSb", "space_group": "Pbca", "property": "relaxed structure and ground state", "method": {"name": "r²SCAN", "program": "dft", "spin_orbit_shift_from": {"band gap": "r²SCAN+SOC", "formation energy": "r²SCAN+SOC"}, "in_general": "The crystal is relaxed with density functional theory in a plane-wave PAW code, using r²SCAN, a meta-GGA functional, with spin. DFT starts from a learned potential's guess (PET-MAD or PET-OMat) where that lies near the starting structure, and from the starting structure too where the guess goes far. A few collinear magnetic orders are tried wherever a moment survives, and the relaxation keeps the starting symmetry unless such an order lowers it. All this is at 0 K, for perfectly ordered crystals, without zero-point energy, spin–orbit coupling, a Hubbard U or long-range dispersion forces."}, "structure": {"cell": {"a": 6.544, "b": 8.325, "c": 8.637}, "sites": [["Cd", "8c", 0.0454, 0.1202, 0.1332], ["Sb", "8c", 0.1389, 0.5737, 0.8971]], "relaxed_in": "r²SCAN", "starting_structure": "a measured one from the Crystallography Open Database", "before_relaxation": {"space_group": "Pbca", "cell": {"a": 6.471, "b": 8.253, "c": 8.526}, "sites": [["Cd", "8c", 0.044, 0.119, 0.128], ["Sb", "8c", 0.136, 0.572, 0.892]]}}, "values": {"volume_Å3_per_atom": 29.41, "density_g_per_cm3": 6.61, "formation_energy_eV_per_atom": -0.107, "cohesive_energy_eV_per_atom": 1.91, "band_gap_eV": 0.35, "least_direct_gap_eV": 0.56, "formation_energy_with_spin_orbit_eV_per_atom": -0.105, "band_gap_with_spin_orbit_eV": 0.33, "magnetic_order": "none"}, "measured": ["Measured at an unlisted temperature: a = 6.471 Å, b = 8.253 Å and c = 8.526 Å (Wyckoff, Crystal Structures, volume 1, 1963; COD 9008881). The relaxed volume is 3.3% larger. In the measured cell, the relaxed fractional coordinates put every atom within 0.05 Å of its measured place."], "notes_on_the_results": {"notes": ["Relaxed CdSb: space group Pbca, 16 atoms in the primitive cell, 29.41 Å³ per atom, 6.61 g/cm³", "Neighbours: Cd has 4 Sb at 2.83 to 3.12 Å and 1 Cd at 3.11 Å. Sb has 1 Sb at 2.82 Å and 4 Cd at 2.83 to 3.12 Å.", "Formation energy: −0.107 eV per atom, from hcp Cd (space group P6_3/mmc) and rhombohedral Sb (space group R-3m).", "Magnetism: no moments survive from a start with parallel spins.", "Band gap (r²SCAN): 0.35 eV, indirect, from a point near k = (0.43, 0, 0) to a point near k = (0.28, 0.23, 0.13). At their nearest, the two edges' k-points lie 0.25 Å⁻¹ apart. The least direct gap is 0.56 eV, at a point near k = (0.47, 0, 0). Here k is in the reciprocal axes of the conventional cell.", "Band gap in r²SCAN, with spin–orbit coupling: 0.33 eV, against 0.35 eV without it. With it the least direct gap is 0.54 eV.", "In r²SCAN the coupling raises the formation energy by 0.002 eV per atom, to −0.105."]}, "run_times": {"this_calculation": ["r²SCAN single point, 3 runs (16 atoms): from 21 s (36 k-points) to 81 s (96 k-points) on 4 vCPUs (Intel Xeon), summing to 2.6 min.", "r²SCAN single point (16 atoms, 128 k-points): 14 s on 16 vCPUs (Intel Xeon).", "r²SCAN relaxation (16 atoms, 54 k-points, 5 steps): 97 s on 16 vCPUs (Intel Xeon).", "r²SCAN single point with band energies, 3 runs (16 atoms, 54 k-points): from 14 s (bands at 29 k-points) to 36 s (bands at 41 k-points) on 16 vCPUs, summing to 69 s.", "r²SCAN single point with band energies (16 atoms, 54 k-points, bands at 7 k-points): 67 s on 4 vCPUs (Intel Xeon).", "r²SCAN+SOC single point with band energies (16 atoms, 36 k-points, bands at 16 k-points): 2.4 min on 16 vCPUs (Intel Xeon).", "Together these used 1.7 vCPU-hours."]}}